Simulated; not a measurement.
{"formula": "Te", "space_group": "R-3", "property": "point defect", "of": {"defect": "N on Te's site"}, "method": {"name": "HSE06 supercell at one k-point, with the atoms held where r²SCAN+rVV10 left them after a search in PBEsol, and corrected for its size", "program": "VASP 6.6.1, with our DFT code for the band gap and the permittivities, and pydefect 0.10.1 for the correction"}, "notes": ["Charges from +1 to −1 were calculated, in a supercell of 48 atoms whose images lie 12.2 Å apart. There, at one mean-value k-point, away from Γ, VASP relaxed ten defect structures with PBEsol, and then, with r²SCAN+rVV10, the best at each charge that the defect held. A relaxation stops, often at its first step in the second functional, once it is predicted to gain under 4 meV more in the first or 8 meV in the second, and that gain is counted. One that runs out of steps may have up to 50 meV left. The size correction (after Kumagai and Oba) uses a static permittivity of 20 to 68 by axis.", "Only the nearest neighbours are listed, so longer bonds may be left out.", "A shallow level's depth isn't the hybrid's own, since the model takes its mass and permittivity from the study in r²SCAN.", "The remaining notes are on the crystal's structure and ground state.", "Without spin–orbit coupling, a narrow gap in r²SCAN+rVV10 of a compound of Sb, Te, Hg or Tl can be too wide as well as too narrow."], "structure": {"cell": {"a": 12.228, "c": 4.813}, "sites": [["Te", "18f", 0.0377, 0.2191, 0.1476]], "relaxed_in": "r²SCAN+rVV10", "starting_structure": "a calculated one from the Alexandria database"}, "values": {"host_band_gap_eV": 0.89, "stable_charges": [0, -1], "transition_levels": [{"charges": "0/-1", "above_valence_band_eV": 0.0, "below_conduction_band_eV": 0.89, "kind": "shallow acceptor"}]}, "ground_state": {"method": "r²SCAN+rVV10", "program": "our DFT code", "energy_above_hull_meV_per_atom": 27, "magnetic_order": "none"}, "notes_on_the_results": {"notes": ["VASP then ran HSE06 on four of the defect's structures and on the perfect cell, with the atoms held. Those are the states that were stable in r²SCAN or might become so, and the hybrid hasn't tested any other charge. The valence-band top is the perfect cell's highest level, moved by r²SCAN's step from its k-point to the true top, and the gap of 0.9 eV is HSE06's by our DFT code. These values leave out spin–orbit coupling, which narrows the ground state's gap by 0.02 eV.", "As the Fermi level rises through the gap, the defect's charge goes from 0 to −1. (0/−1) is shallow: no deeper state of its hole was found, and a hydrogen-like model with a calculated band mass of 0.22 free-electron masses binds it by under 0.01 eV. No positive state was found to be stable in the gap (though the crossing (+1/−1) lies only 0.09 eV inside the valence band).", "Counting from the valence-band top, the study from r²SCAN+rVV10's energies, in the same gap, has (0/−1) shallow, under 0.01 eV from the valence-band top by a hydrogen-like model.", "At a charge of −1, it has 4 Te at 1.98 to 3.66 Å, where Te had 5 Te at 2.86 to 3.48 Å (of which 1 Te is now 3.88 Å away), and lies 1.2 Å off the site, and one Te atom has moved 0.9 Å towards the defect's site.", "These further numbers aren't settled. Another state at a charge of 0 isn't counted, since some of the charge is in a band. If it is counted, then by HSE06's own states, at +1, 0 and −1, (0/−1) lies 0.12 eV inside the valence band. The energy of so spread a hole depends on the cell. At its one k-point, the perfect crystal's highest filled level lies 0.14 eV below the valence-band top, and the hole gains up to 0.08 eV by exchange with itself.", "The remaining notes are on the crystal's structure and ground state.", "The crystal lies 27 meV per atom above another structure of this formula, a measured one (COD 9008580) in space group P3_221, whose strongest bonds, judged by their lengths, form chains."], "on_the_method": {"known_error": "Only two deep acceptors' levels were checked, which were 0.06 and 0.13 eV deeper than measured."}}, "run_times": {"this_property": ["Our DFT code, r²SCAN single point, 2 runs (6 atoms): 6 s (54 k-points) and 9 s (200 k-points) on 4 vCPUs (AMD EPYC).", "Our DFT code, r²SCAN single point with band energies, 6 runs (6 atoms, 112 k-points): from 7 s (bands at 23 k-points) to 18 s (bands at 135 k-points) on 4 vCPUs (AMD EPYC), summing to 63 s.", "Our DFT code, HSE06 single point with band energies (6 atoms, 112 k-points, bands at 12 k-points): 2.9 min on 16 vCPUs (AMD EPYC).", "Our DFT code, r²SCAN single point with band energies (6 atoms, 112 k-points, bands at 4 k-points): 7 s on 4 vCPUs (AMD EPYC).", "Our DFT code, r²SCAN DFPT Γ-point phonons, permittivity and Born charges with their ground state (6 atoms, 200 k-points, 2,048-point k-mesh for the density and further k-points of its own for the field's response): 2.1 min on 16 vCPUs (AMD EPYC).", "pydefect, finite-size charge corrections, 10 runs: 2 to 3 s each on 4 vCPUs (Intel Xeon), summing to 22 s.", "Its runs, timed or not, include those on the perfect crystal, and the semilocal search for the defect's structures."]}}